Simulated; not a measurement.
{"formula": "MgZrIrIn", "space_group": "F-43m", "property": "elastic stiffness", "method": {"name": "r²SCAN, from the stresses under strains of about 1% with the atoms relaxed, at 0 K", "program": "dft", "known_error": "In our tests of r²SCAN on semiconductors and insulators without moments, the bulk modulus was typically 6% from the measured one (167 crystals), and the shear modulus 4%, mostly too high (57)."}, "notes": ["The constants are the independent ones, in Voigt's notation.", "The first three moduli are a polycrystal's, as Hill's means of Reuss's and Voigt's bounds, and they give the sound speeds and the Debye temperature. The hydrostatic bulk modulus is a single crystal's, in the limit of zero pressure. The minimum conductivity is Cahill's estimate of what vibrations alone would carry in the same solid fully disordered, at high temperature, and isn't the crystal's.", "An elastically stable crystal can still have unstable vibrations.", "The values leave out spin–orbit coupling.", "The remaining notes are on the crystal's structure and ground state.", "In an intermetallic compound, boride, carbide or silicide of a transition metal, the gap in r²SCAN can be too wide as well as too narrow."], "caution": "Some of these results are doubtful; see the notes after them.", "structure": {"cell": {"a": 6.596}, "sites": [["Mg", "4a", 0, 0, 0], ["Zr", "4c", 0.25, 0.25, 0.25], ["Ir", "4b", 0.5, 0.5, 0.5], ["In", "4d", 0.75, 0.75, 0.75]], "relaxed_in": "r²SCAN", "starting_structure": "a calculated one from the Open Quantum Materials Database"}, "values": {"bulk_modulus_GPa": 140, "shear_modulus_GPa": 54.5, "young_modulus_GPa": 145, "poisson_ratio": 0.33, "elastically_stable": true, "elastic_constants_GPa": {"C11": 171, "C12": 125, "C44": 96.2}, "density_g_per_cm3": 9.78, "hydrostatic_bulk_modulus_GPa": 140, "bulk_modulus_bounds_GPa": [140, 140], "shear_modulus_bounds_GPa": [42.1, 66.9], "universal_anisotropy_index": 2.9, "bulk_over_shear_modulus": 2.57, "young_moduli_along_x_y_z_GPa": [65.0, 65.0, 65.0], "linear_compressibilities_along_x_y_z_per_TPa": [2.38, 2.38, 2.38], "longitudinal_sound_speed_km_per_s": 4.67, "transverse_sound_speed_km_per_s": 2.36, "mean_sound_speed_km_per_s": 2.65, "debye_temperature_K": 301, "minimum_lattice_thermal_conductivity_W_per_m_K": 0.76}, "ground_state": {"method": "r²SCAN", "program": "dft", "energy_above_hull_meV_per_atom": 28, "magnetic_order": "none"}, "notes_on_the_results": {"notes": ["The crystal is so anisotropic that its polycrystal's shear modulus, and what follows from that, is only a rough guide."]}, "run_times": {"this_property": ["r²SCAN relaxation in a fixed cell for the elastic constants, 2 runs (4 atoms, 9×9×9 k-mesh): 21 s (3 steps) and 23 s (4 steps) on 4 vCPUs (AMD EPYC)."]}}